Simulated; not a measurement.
{"property": "capture of carriers at a defect's level", "host": "α-Al₂O₃", "formula": "Al2O3", "space_group": "R-3c", "defect": "N on a site of O next to an interstitial H", "symbol": "N_O–H_i", "level": "(+2/+1)", "series": ["Capture at the levels of N_O–H_i in α-Al₂O₃", "Capture at the (+2/+1) level of N_O in α-Al₂O₃, alone and with a neighbouring defect", "Capture at the (+2/+1) level of H_i in α-Al₂O₃, alone and with a neighbouring defect"], "method": "Every value is calculated by DFT, and not measured, in our plane-wave PAW DFT code. Each is under its method's name: the screened hybrid HSE06; DD-r²SCAN, which is r²SCAN with a share of 1/ε∞ = 0.322 of unscreened exact exchange; the middle-range hybrid HISS; or plain r²SCAN, whose gap is too narrow. The cell has 190 sites, on r²SCAN's lattice, with one mean-value k-point and smooth cutoffs centred on 510 eV (HSE06 and HISS) and 540 eV (DD-r²SCAN and r²SCAN). Each charge's start came from a search of many sites, shapes and spins in r²SCAN and HSE06, on an earlier build. HSE06 relaxed those starts. To find two states that a downhill path joins, one charge's structure is then given the other charge and relaxed. Each method relaxed both states at those spins, and followed each along the line through the minima, with closed shells kept unpolarised. Lower electronic states were searched for at both minima's structures, and not at the other points. The points take a looser SCF tolerance than the default, which moved a test's energy by under 0.2 meV. Where the carrier leaves its orbital on the defect, the difference of the two curves is extended as a straight line. Levels have Kumagai and Oba's correction (Phys. Rev. B 89, 195205), and count from that method's own band edges. The ions beyond the cell are added, as a second vibration that a point charge displaces, to the relaxation energies, Huang–Rhys factors, light, barriers and cross-sections. Cross-sections follow Alkauskas, Yan and Van de Walle (Phys. Rev. B 90, 075202), on each method's anharmonic curves. All take HSE06's electron–phonon coupling with the bands within 26 meV of the edge, uncorrected for the cell's charge, and a point charge's Sommerfeld factor at HSE06's harmonic mean mass. That analysis is by our own code. There is no spin–orbit coupling, dispersion term, vibrational entropy or narrowing of the gap by vibrations.", "lab_check": {"result": "This kind missed most of the marks that were set before it was compared with measurements. Only its levels passed. The figures are HSE06's, mostly for Si, Ge and GaN, and no gate oxide or silicon nitride was checked.", "levels": "Passed in HSE06 and DD-r²SCAN, and missed in the other two. 55 of 57 were found, and missed by 0.13 eV on average (10% of the gap), and by up to 0.67. DD-r²SCAN's missed by 0.13, HISS's by 0.18 and r²SCAN's by 0.28. Differences within a host missed by 0.14 eV, which is 90% of their mean size, though those over 0.2 eV had the right sign in 93% of pairs. The only three in oxides (Ga₂O₃ and ZnO) were all about 0.4 eV too shallow (34 to 71% of their depth). HSE06's gaps of GaN and AlN are 8% too narrow, and the other hybrids' 5 to 16% too wide. Oxides' gaps may be further off.", "relaxation_energies": "Missed. 20 were too large by 0.17 eV on average (53% of the measured mean), as an offset and not a factor, and the other hybrids' were larger still. In GaN about 0.07 eV of that comes from how the measured ones are defined. Changes within a host were good to 28%, and those over 0.1 eV had the right sign in 96% of pairs. Ten phonon energies were 37% too low, largely as they leave out the ions beyond the cell.", "light": "Missed. All 16 energies were too low, by 0.45 eV on average (17%; DD-r²SCAN's missed by 12% and HISS's by 11%) and by up to 1.3 in ZnO, though changes over 0.2 eV within a host all had the right sign. Ten widths in GaN were within 11% on average, but their order was unreliable.", "cross_sections": "Missed badly. 30 of 44 got a value. The 16 that release under three times their relaxation energy were off by a median factor of 10, and by up to 10⁵. The other 14 were off by a median factor of about 6,000, and by up to 10¹⁰ or more, nearly all too low, as were all 7 at attractive centres.", "barriers": "Missed. The cross-sections' own had a value for only 11, which missed by 0.02 eV on average, or as much as their size. Of the 16 classical barriers on the curves, 8 were under 0.1 eV, and the rest were 0.12 to 2.3 eV. So a high barrier or a small cross-section here doesn't show that the real capture is slow."}, "known_error": "A random sample, of 69 levels of 25 defects, was repeated in HSE06 in a cell about twice as large, at one k-point. In gaps over 2 eV the levels moved by 0.3% of the gap on average, the relaxation energies by 1.5% of their mean and the barriers by 5% of theirs. In narrower gaps those were 1.3%, 7% and 27%, the last mostly in a few cases. Cross-sections typically moved under twofold, but at worst by over 10⁵ (in Ge). By the later, fuller set of those repeats, about one in nine distances between the minima, and one in seven Huang–Rhys factors, moved by 10% or more. Searching 26 crossings in all coordinates changed their barriers by about 20% of their mean, and lowered 5 by over 0.1 eV. In a small cell, VASP's HSE06 repeated 172 sums of the two relaxation energies to 0.3% of their mean in the wider gaps, and to 0.5% in the narrower. In one more it ended in another electronic state, and was 55% higher. A barrier that rests on an extended curve is rough. Searching 61 defects again, with three times the random moves, found a lower state at 7 of their 183 stable charges (4%).", "definitions": "Q is the mass-weighted distance along the straight line from the higher charge's minimum (x = 0) to the lower's (x = 1). A charge's relaxation energy is its energy at the other's structure above its own minimum. Its phonon energy is from the cell's curvature along Q about that minimum, and its Huang–Rhys factor counts the phonons in its relaxation. A barrier on the curves is the least classical energy at which the two states meet, with the carrier at its band's edge. Tunnelling or a crossing off the line can make a real activation energy far lower, and a repulsive centre's field adds to it. Marcus's is (released − λ)²/4λ, for the mean relaxation energy λ, where the two are within twofold. A capture is inverted if it releases more than the final charge's relaxation energy. Light's energies are vertical ones, between the level and that band's edge. They're given where they lie in the gap and both charges keep the carrier on the defect, and don't show that it glows. A width is at half height, for a Gaussian. It takes one vibration along the line for all those in the cell, and so is narrower than they would give wherever soft and stiff ones both take part. A cross-section is for direct capture by many phonons alone, into one final structure, and is the coefficient over √(3kT/m), with the density-of-states mass. It leaves out capture through excited or hydrogen-like states, other vibrations, Auger capture and light, so a real one can be far larger. The carrier is taken to be in its band, though many oxides trap holes by themselves. A host's atom between the sites, with an empty site beside it, has sometimes just swung aside by about 1 Å, with its bonds whole. A small v is a vacancy.", "notes_with_values_in_HSE06_unless_they_name_another_method": ["Some of these results are doubtful; see the notes after them."], "band_gap_eV": {"HSE06": 8.11, "DD-r²SCAN": 10.15, "HISS": 9.45, "r²SCAN": 7.15}, "level_above_valence_band_eV": {"HSE06": 0.83, "DD-r²SCAN": 1.65, "HISS": 1.4, "r²SCAN": -0.3}, "distance_between_the_minima_u½Å": {"HSE06": 4.14, "DD-r²SCAN": 4.01, "HISS": 4.05, "r²SCAN": 4.05}, "longest_move_of_an_atom_Å": {"HSE06": 0.88, "DD-r²SCAN": 0.66, "HISS": 0.67, "r²SCAN": 0.86}, "part_of_each_relaxation_energy_from_ions_beyond_the_cell_eV": 0.39, "states": [{"charge": 2, "net_spin_μB": 0, "structure_in_HSE06": "One N lies 0.59 Å from a 4-fold site of O, with 1 H at 1.03 Å, 1 O at 1.52 Å and 3 Al at 1.98 to 2.17 Å. One H lies between the sites, with 1 N at 1.03 Å, 3 O at 1.78 to 1.92 Å and 2 Al at 1.99 to 2.02 Å. Those two atoms are 1.03 Å apart. Of the host's other atoms, these have drawn apart: O–Al from 1.97 to 2.84 Å.", "relaxation_energy_eV": {"HSE06": 2.01, "DD-r²SCAN": 2.64, "HISS": 2.81, "r²SCAN": 0.84}, "phonon_energy_meV": {"HSE06": 105, "DD-r²SCAN": 98, "HISS": 103, "r²SCAN": 93}, "Huang_Rhys_factor": {"HSE06": 19.0, "DD-r²SCAN": 27.0, "HISS": 27.0, "r²SCAN": 8.5}}, {"charge": 1, "net_spin_μB": 1, "structure_in_HSE06": "One N lies on a 4-fold site of O, with 1 H at 1.03 Å and 4 Al at 1.93 to 2.21 Å. One H lies between the sites, with 1 N at 1.03 Å, 2 O at 1.84 to 2.10 Å and 2 Al at 2.06 to 2.14 Å. Those two atoms are 1.03 Å apart.", "relaxation_energy_eV": {"HSE06": 5.42, "DD-r²SCAN": 5.82, "HISS": 5.99, "r²SCAN": 5.13}, "phonon_energy_meV": {"HSE06": 76, "DD-r²SCAN": 56, "HISS": 57, "r²SCAN": 72}, "Huang_Rhys_factor": {"HSE06": 70.0, "DD-r²SCAN": 100.0, "HISS": 100.0, "r²SCAN": 69.0}}], "electron_capture": {"reaction": "N_O–H_i(+2) + e⁻ → N_O–H_i(+1)", "centre": "attractive", "energy_released_eV": {"HSE06": 7.28, "DD-r²SCAN": 8.49, "HISS": 8.05, "r²SCAN": 7.45}, "barrier_rests_on_an_extended_curve_in": "HSE06, DD-r²SCAN, HISS and r²SCAN", "barrier_on_the_curves_eV": {"DD-r²SCAN": "0.6 to 1.1, by where the extension begins", "HISS": "0.4 to 0.7, by where the extension begins"}, "emitted_light_eV": {"HSE06": 1.86, "DD-r²SCAN": 2.67, "HISS": 2.06, "r²SCAN": 2.32}, "its_width_at_0_K_eV": {"HSE06": 1.22, "DD-r²SCAN": 1.38, "HISS": 1.33, "r²SCAN": 1.29}, "doubts_on_the_cross_section": "In HSE06 and r²SCAN the curves cross close to the minimum at which the coupling was taken, where a coupling that is linear in the move vanishes, so the cross-section may be off tenfold or more, mostly by being too small. An attractive centre often captures much faster through its hydrogen-like states.", "direct_multiphonon_cross_section_at_300_K_cm²": {"HSE06": 2e-15, "r²SCAN": 1.7e-16}, "in_HSE06": {"coupling_eV_per_u½Å": 0.43, "coupling_taken_at": "N_O–H_i(+2)", "Sommerfeld_factor_at_300_K": 20.0, "coefficient_at_300_K_cm³_per_s": 3.8e-08, "cross_section_cm²": {"150 K": 3.5e-15, "450 K": 1.8e-15}, "its_activation_energy_near_300_K_eV": -0.01}}, "hole_capture": {"reaction": "N_O–H_i(+1) + h⁺ → N_O–H_i(+2)", "centre": "repulsive", "energy_released_eV": {"HSE06": 0.83, "DD-r²SCAN": 1.65, "HISS": 1.4, "r²SCAN": -0.3}, "barrier_rests_on_an_extended_curve_in": "r²SCAN", "absorbed_light_that_frees_the_carrier_eV": {"HSE06": 6.25, "DD-r²SCAN": 7.48, "HISS": 7.38, "r²SCAN": 4.83}, "direct_multiphonon_cross_section_at_300_K_cm²": {"HSE06": "under 1e-24", "r²SCAN": "under 1e-24"}, "in_HSE06": {"coupling_eV_per_u½Å": 0.014, "coupling_taken_at": "N_O–H_i(+2)", "Sommerfeld_factor_at_300_K": 0.0013}}, "agreement_between_methods": {"the_level_lies": {"in the gap's lower half": "HSE06, DD-r²SCAN and HISS", "outside the gap": "r²SCAN"}, "the_lower_barrier_on_the_curves_is": {"the electron's": "HSE06 and r²SCAN"}, "the_electron's_capture_is": {"inverted": "HSE06, DD-r²SCAN, HISS and r²SCAN"}, "the_hole's_capture_is": {"not inverted": "HSE06, DD-r²SCAN, HISS and r²SCAN"}, "range_of_λ_among_the_hybrids_as_percent_of_its_mean": 17}, "atoms_in_HSE06": {"orbital_that_takes_the_carrier": "By Löwdin's projections at x = 0.5 and one k-point, which can make like atoms differ, it has 49% on N1 (mostly p) and 26% on O1 (mostly p), and 2% on the half of the atoms that is furthest from the defect.", "bonds_and_near_distances_that_change_most_Å_from_+2_to_+1": ["O1–N1 1.516 → 2.661", "O1–Al7 2.843 → 2.016", "Al6–N1 2.536 → 2.189", "Al2–N1 2.168 → 1.965", "Al5–O1 2.042 → 1.883", "Al3–N1 2.058 → 2.214"], "columns": "atom | place at x = 0, in Å from the defect's middle | move to x = 1, in Å | moments at x = 0 and 1, in μB | Bader charges likewise", "nearest_atoms": ["N1 | 0.27 -0.42 -0.14 | 0.26 0.17 -0.37 | 0.00 0.59 | -1.16 -1.48", "H1 | -0.27 0.42 0.14 | 0.13 -0.86 0.11 | 0.00 0.02 | 0.47 0.43", "O1 | -0.12 -1.26 1.05 | -0.09 -0.43 0.55 | 0.00 0.01 | -1.12 -1.70", "O2 | -0.05 1.25 1.69 | 0.01 -0.11 -0.07 | 0.00 0.03 | -1.71 -1.70", "O3 | -1.73 1.24 -0.57 | 0.02 0.00 -0.01 | 0.00 0.04 | -1.71 -1.70", "Al1 | -1.14 -0.30 -1.53 | 0.04 0.06 -0.03 | 0.00 0.02 | 2.58 2.58", "Al2 | 1.52 1.26 0.43 | -0.02 -0.04 -0.07 | 0.00 0.03 | 2.58 2.58", "Al3 | 1.66 -1.63 0.77 | -0.15 -0.05 0.10 | 0.00 0.02 | 2.58 2.58", "O4 | 0.50 2.47 -0.53 | 0.00 0.03 -0.02 | 0.00 0.04 | -1.72 -1.70", "Al4 | -0.99 2.58 0.79 | 0.02 -0.07 -0.03 | 0.00 0.00 | 2.59 2.59", "Al5 | -1.00 -0.12 2.50 | 0.02 -0.11 0.00 | 0.00 0.00 | 2.58 2.59", "O5 | 0.72 -2.87 -0.61 | -0.04 0.08 0.06 | 0.00 0.08 | -1.71 -1.68", "Al6 | 1.41 -1.73 -1.98 | -0.01 0.08 0.03 | 0.00 0.02 | 2.58 2.58", "Al7 | -1.04 -3.10 3.03 | 0.07 0.10 -0.09 | 0.00 0.00 | 2.58 2.59"]}, "curves_in_HSE06": {"columns": "x | Q in u½Å | the cell's energy in eV above its own minimum, of N_O–H_i(+2) | of N_O–H_i(+1). Brackets mark a point that the curve leaves out, as one charge's electrons are changing their state there or before it, and a dash one that wasn't obtained.", "points": ["-0.29 | -1.20 | 2.660 | –", "-0.22 | -0.93 | 1.443 | –", "-0.16 | -0.65 | 0.631 | (7.214)", "-0.09 | -0.38 | 0.196 | (6.316)", "0.00 | 0.00 | 0.000 | 5.026", "0.12 | 0.52 | 0.285 | 3.518", "0.25 | 1.03 | 0.958 | 2.588", "0.38 | 1.55 | 1.707 | 2.078", "0.50 | 2.07 | 2.201 | 1.685", "0.62 | 2.59 | 2.268 | 1.208", "0.75 | 3.10 | 2.021 | 0.652", "0.88 | 3.62 | 1.723 | 0.185", "1.00 | 4.14 | 1.616 | 0.000", "1.11 | 4.60 | (1.803) | 0.160", "1.21 | 5.03 | (2.256) | 0.601", "1.33 | 5.49 | (3.065) | 1.399", "1.45 | 5.99 | (4.286) | 2.612"]}, "host_crystal": {"primitive_cell_Å": ["-4.7596 0.0000 0.0000", "2.3798 -4.1219 0.0000", "-2.3798 1.3740 4.3321"], "supercell_matrix": [[-2, -3, -1], [0, 2, -1], [3, 0, -1]], "nearest_image_Å": 12.7, "means_over_directions_in_r²SCAN": {"optical_permittivity": 3.1, "static_permittivity": 10.1, "mean_longitudinal_optical_phonon_meV": 108}, "masses_of_one_band_and_valley_in_HSE06": {"electron": {"density_of_states": 0.38, "harmonic_mean": 0.38}, "hole": {"density_of_states": 2.1, "harmonic_mean": 0.9}}}, "notes_on_the_results": {"notes_with_values_in_HSE06_unless_they_name_another_method": ["The search for starts, in HSE06 or r²SCAN, met a state a little under its own lowest N_O–H_i(+2), at this charge or another, in which the host had rearranged further or another defect had formed. That state wasn't taken as a start.", "At the other charge's structure N_O–H_i(+2) has a lower electronic state than the one whose values are given: by 0.34 eV in HSE06 (net spin 0 μB), 0.54 eV in DD-r²SCAN (net spin 2 μB), 0.54 eV in HISS (net spin 0 μB) and 0.22 eV in r²SCAN (net spin 2 μB).", "In the search for starts this pair at +2 lay above its separated parts at every Fermi level, so there it isn't bound, and would last only while they can't move.", "In HSE06 and r²SCAN a curve has a hump between the minima, so the straight line is a poor path, and its barriers, phonon energies and cross-sections may be far off.", "In DD-r²SCAN and HISS an atom ended over 0.25 Å from its start, so the values are for another structure than HSE06's.", "In DD-r²SCAN and HISS the range of the electron's barrier includes an extension from a point at which two orbitals seem to mix, which tends to be too high.", "In DD-r²SCAN and HISS an atom moves by over 0.6 Å, so one straight vibration describes the change only roughly.", "In r²SCAN the level lies outside the gap, so one of the two charges would give up its carrier to a band.", "In r²SCAN the relaxation energy of N_O–H_i(+2) is from a calculated point that the curves leave out, where the carrier has partly spread. The extended curve passes above it, at 1.26 eV, since the spreading lowers that point and the extension can overshoot, so the hole's barrier is rough."]}, "run_times": ["HSE06 relaxation and search for lower electronic states in our DFT code, 3 runs (191 atoms): 22 to 32 s each on one H100.", "HSE06 in our DFT code: both charges' relaxations, the points of both curves, and the searches for lower electronic states (191 atoms): 207 s on one H100.", "HSE06 relaxation of the perfect supercell, and band edges in the primitive cell, in our DFT code (190 atoms): 22 s on one H200.", "HSE06 electron–phonon couplings with the band edges in our DFT code (191 atoms): 60 s on one H100.", "DD-r²SCAN in our DFT code: both charges' relaxations, the points of both curves, and the searches for lower electronic states (191 atoms): 325 s on one H100.", "DD-r²SCAN relaxation of the perfect supercell, and band edges in the primitive cell, in our DFT code (190 atoms): 14 s on one H200.", "HISS in our DFT code: both charges' relaxations, the points of both curves, and the searches for lower electronic states (191 atoms): 235 s on one H100.", "HISS relaxation of the perfect supercell, and band edges in the primitive cell, in our DFT code (190 atoms): 28 s on one H200.", "r²SCAN in our DFT code: both charges' relaxations, the points of both curves, and the searches for lower electronic states (191 atoms): 780 s on 32 vCPUs (Intel Xeon 6975P-C).", "r²SCAN relaxation of the perfect supercell, and band edges in the primitive cell, in our DFT code (190 atoms): 12 s on 32 vCPUs (AMD EPYC)."]}